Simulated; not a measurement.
{"formula": "PuNiGa", "space_group": "P-62m", "property": "orbital make-up of the electronic states", "method": {"name": "r²SCAN, with Löwdin's projections of the states", "program": "our DFT code", "known_error": "In our tests on 61 crystals, our DFT code and VASP agreed within 0.05 eV on a centre and 1 point on a share nine times in ten, but another choice of orbitals often changes a share by 10 to 60% of itself, and typically moves a centre by 0.1 eV, or by 0.3 for an early metal's d and 0.7 for a metal's p."}, "notes": ["Our DFT code projects the states on free atoms' orbitals, made orthogonal by Löwdin's method, and our own script averages over energy, so counts and shares are approximate.", "A shell's centre is the mean energy of the middle 80% of its filled states, over all its element's atoms, and its marks are the means around their 10% and 90% points. Its count includes its share of the bonds, so a formally empty shell has one too.", "Energies are from the Fermi level, and states are counted down to −12 eV, or −17 for Pu 6d, Ga 4s and Ga 4p. A shell may have gaps between its marks, so its centre is a mean and needn't be a level. Weight in a distant band can pull a mark far out, and the centre too.", "In reality the 5f states of Pu are much changed by spin–orbit coupling and by correlation, which are left out, so their figures are only a rough guide.", "Densities of states are of both spins, and are converged to about 5%, except beside narrow peaks and in dips. Those at the Fermi level are averaged over about 0.1 eV, so beside a steep edge they take in its tail.", "The rest of the states lies in shells that aren't named, such as most elements' outer s, or in no orbital, as between the atoms. Most metals' empty p shells aren't projected on, so their neighbours' counts and shares take in part of that weight.", "The d shell of Pu is wide enough to take in part of the neighbours' states, so its weight in the filled states and at the Fermi level can be too high.", "The remaining notes are on the crystal's structure and ground state.", "A partly filled 5f shell has several states in r²SCAN, and a calculation can end in one that is up to 0.1 eV per atom above the lowest, with another gap and another ranking of the magnetic orders. In our tests, r²SCAN's volumes for metals with moments on plutonium ran from 6% too small to 10% too large.", "The ground state's moments on plutonium are the spins alone, without the orbital moments that spin–orbit coupling brings. The real moments on plutonium, and their order, may be quite different, and in many such metals they vanish.", "DFT can miss strong correlation in the 5f bands of plutonium, so the real states at the Fermi level may be quite different.", "r²SCAN can give a metal moments that are too large, or that the real one lacks, and can choose the wrong order."], "caution": "The crystal's structure or ground state is in some doubt; see the notes after the results.", "structure": {"cell": {"a": 6.795, "c": 3.95}, "sites": [["Pu", "3f", 0.4295, 0, 0], ["Ni", "1a", 0, 0, 0], ["Ni", "2d", "1/3", "2/3", 0.5], ["Ga", "3g", 0.7673, 0, 0.5]], "relaxed_in": "r²SCAN", "starting_structure": "a calculated one from the Materials Project"}, "values": {"filled_shells": {"Pu 6d": {"electrons_per_atom": 2.6, "centre_eV": -2.85, "lower_mark_eV": -6.6, "upper_mark_eV": -0.6}, "Pu 5f": {"electrons_per_atom": 5.3, "centre_eV": -1.28, "lower_mark_eV": -2.4, "upper_mark_eV": -0.4}, "Ni 3d": {"electrons_per_atom": 8.8, "centre_eV": -2.21, "lower_mark_eV": -3.1, "upper_mark_eV": -1.2}, "Ga 4s": {"electrons_per_atom": 1.0, "centre_eV": -6.59, "lower_mark_eV": -9.0, "upper_mark_eV": -2.6}, "Ga 4p": {"electrons_per_atom": 2.0, "centre_eV": -2.77, "lower_mark_eV": -6.3, "upper_mark_eV": -0.5}}, "states_at_the_fermi_level_per_eV_per_atom": 0.83, "mean_states_per_eV_per_atom_in_ranges_from_the_fermi_level": {"−1.5 to 0 eV": 1.46, "−0.3 to 0 eV": 0.79, "0 to 0.3 eV": 1.53, "0 to 1.5 eV": 0.91}, "shares_at_the_fermi_level_percent": {"Pu 5f": 69, "Ni 3d": 13, "Pu 6d": 9, "Ga 4p": 6, "Ga 4s": 1, "the rest": 3}, "states_at_the_fermi_level_per_eV_per_atom_of_its_element": {"Pu 6d": 0.23, "Pu 5f": 1.71, "Ni 3d": 0.31, "Ga 4s": 0.018, "Ga 4p": 0.15}}, "ground_state": {"method": "r²SCAN", "program": "our DFT code", "energy_above_hull_meV_per_atom": 0, "magnetic_order": "antiferromagnetic"}, "notes_on_the_results": {"notes": ["Within 1.5 eV of the Fermi level the density of states, per eV and atom and averaged over about 0.1 eV, is highest (2.46) at −1.25 eV. It stays above half of that from −2.98 to −0.63 eV, which reaches beyond those 1.5 eV. Within 1.5 eV of the Fermi level it is lowest (0.52) at +1.40 eV.", "The remaining notes are on the crystal's structure and ground state.", "In its magnetic order, a distortion shifts atoms by up to 0.03 Å, which is averaged out in the structure that is given.", "Spin–orbit coupling takes the ground state's density of states at the Fermi level from 0.83 to 0.64 per eV per atom. So large a change may come from a sharp peak, and is then unreliable."]}, "run_times": {"this_property": ["Our DFT code, r²SCAN single point with density of states (18 atoms, 6×6×6 k-mesh, 11×11×11 k-mesh for the density of states, spin-polarised): 4.0 min on 16 vCPUs (AMD EPYC)."]}}